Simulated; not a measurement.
{"formula": "SrAu2In2", "space_group": "P4/nmm", "property": "electric field gradients and quadrupole couplings", "method": {"name": "r²SCAN", "program": "dft", "known_error": "These runs use's own PAW data, which differ from the ground state's."}, "notes": ["The gradients are for atoms at rest. Vzz is the tensor's principal value of largest size. A coupling is the size of eQVzz/h, for the isotope's tabulated quadrupole moment Q (Stone, IAEA, INDC(NDS)-0833, 2021). A site's number counts its element's sites in the structure's order.", "Spin–orbit coupling is left out, which can move the gradients at and beside Au and In. In our tests it moved some heavy elements' by next to nothing, and Bi's in Bi₂Se₃ by over half.", "At Sr, In1 and In2, a coarser mesh of k-points may change the gradient by up to a quarter, or by 0.04 × 10²¹ V/m² where it is small."], "caution": "Some of these results are doubtful; see the notes after them.", "structure": {"origin_choice": 2, "cell": {"a": 4.723, "c": 11.218}, "sites": [["Sr", "2c", 0.25, 0.25, 0.2424], ["Au", "2a", 0.75, 0.25, 0], ["Au", "2c", 0.25, 0.25, 0.634], ["In", "2b", 0.75, 0.25, 0.5], ["In", "2c", 0.25, 0.25, 0.8748]], "relaxed_in": "r²SCAN", "starting_structure": "a calculated one from the Alexandria database"}, "values": {"sites": {"Sr": {"Vzz_1e21_V_per_m2": 1.12, "asymmetry": 0.0, "isotope": "87Sr", "quadrupole_coupling_size_MHz": 8.23, "highest_NQR_line_MHz": 1.37}, "Au1": {"Vzz_1e21_V_per_m2": 1.84, "asymmetry": 0.0, "Vzz_axis": "along c", "isotope": "197Au", "quadrupole_coupling_size_MHz": 24.4, "highest_NQR_line_MHz": 12.2}, "Au2": {"Vzz_1e21_V_per_m2": -0.8, "asymmetry": 0.0, "Vzz_axis": "along c (towards a neighbouring In)", "isotope": "197Au", "quadrupole_coupling_size_MHz": 10.6, "highest_NQR_line_MHz": 5.29}, "In1": {"Vzz_1e21_V_per_m2": -3.83, "asymmetry": 0.0, "isotope": "115In", "quadrupole_coupling_size_MHz": 71.4, "highest_NQR_line_MHz": 11.9}, "In2": {"Vzz_1e21_V_per_m2": -1.29, "asymmetry": 0.0, "isotope": "115In", "quadrupole_coupling_size_MHz": 24.1, "highest_NQR_line_MHz": 4.01}}}, "ground_state": {"method": "r²SCAN", "program": "dft", "energy_above_hull_meV_per_atom": 25, "magnetic_order": "none"}, "notes_on_the_results": {"notes": ["At Au1, a coarser mesh of k-points changes the gradient by 14%.", "At Au2, a coarser mesh of k-points changes the gradient by 7%.", "By Löwdin's projections in the DFT code, Au1's d orbitals hold 9.67 electrons, and dxy + dx²−y² − (dxz + dyz)/2 − dz² is +0.01, with z along the axis of Vzz; Au2's d orbitals hold 9.63 electrons, and dxy + dx²−y² − (dxz + dyz)/2 − dz² is −0.01, with z along the axis of Vzz. These counts move charge from anions to cations, so they compare only between sites with like neighbours, and to about 0.03 electron. A positive imbalance makes Vzz more positive, but uneven p orbitals, which aren't counted, often outweigh it.", "The gradient at Au1 and Au2 is less sure than the known error says. Those of linear gold(I) were 11 to 38% too small, and those of square-planar gold(III) up to 1.9 mm/s off, most of all where the measured one is near zero.", "The remaining notes are on the crystal's structure and ground state.", "The crystal lies 25 meV per atom above another structure of this formula, a measured one (COD 4308152) in space group Pnma."]}, "run_times": {"this_property": ["r²SCAN single point with electric field gradients (10 atoms, 1,620 k-points): 2.3 min on 4 vCPUs (Intel Xeon).", "r²SCAN single point with electric field gradients on a coarser k-mesh as a check (10 atoms, 768 k-points): 30 s on 4 vCPUs (Intel Xeon).", "r²SCAN single point (10 atoms, 384 k-points): 42 s on 4 vCPUs (Intel Xeon).", "Together these used 14 vCPU-minutes."]}}